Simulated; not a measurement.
{"formula": "Ag3OsBr2Cl6", "space_group": "C2/m", "property": "orbital make-up of the electronic states", "method": {"name": "r²SCAN+rVV10, with Löwdin's projections of the states", "program": "our DFT code", "known_error": "In our tests on 61 crystals, our DFT code and VASP agreed within 0.05 eV on a centre and 1 point on a share nine times in ten, but another choice of orbitals often changes a share by 10 to 60% of itself, and typically moves a centre by 0.1 eV, or by 0.3 for an early metal's d and 0.7 for a metal's p."}, "notes": ["Our DFT code projects the states on free atoms' orbitals, made orthogonal by Löwdin's method, and our own script averages over energy, so counts and shares are approximate.", "A shell's centre is the mean energy of the middle 80% of its filled states, over all its element's atoms, and its marks are the means around their 10% and 90% points. Its count includes its share of the bonds, so a formally empty shell has one too.", "Energies are from the valence-band top, and states are counted down to −12 eV, or −17 for Br 4p and Cl 3p. A shell may have gaps between its marks, so its centre is a mean and needn't be a level. Weight in a distant band can pull a mark far out, and the centre too.", "The shares of the highest filled and the lowest empty state are means over any states that are degenerate with them. Those within 0.3 eV can differ, since a flatter band nearby can outweigh that state.", "The rest of the states lies in shells that aren't named, such as most elements' outer s, or in no orbital, as between the atoms. Most metals' empty p shells aren't projected on, so their neighbours' counts and shares take in part of that weight.", "These states are calculated without spin–orbit coupling, which would split Br 4p and Os 5d, and could mix or swap the make-up of the band edges.", "The remaining notes are on the crystal's structure and ground state.", "Without a U, the gap in r²SCAN+rVV10 of a compound with moments on an open d shell can be several times too narrow.", "The magnetic orders were compared without spin–orbit coupling, which is strong on Os, and can change which is lowest.", "r²SCAN+rVV10 can choose the wrong magnetic order, or give one to a crystal that really has none."], "structure": {"cell": {"a": 14.041, "b": 7.203, "c": 5.707, "beta": 93.93}, "sites": [["Ag", "2a", 0, 0, 0], ["Ag", "4f", 0.25, 0.25, 0.5], ["Os", "2d", 0, 0.5, 0.5], ["Br", "4i", 0.1817, 0, 0.1974], ["Cl", "4i", 0.3739, 0, 0.7418], ["Cl", "8j", 0.0773, 0.2708, 0.7259]], "relaxed_in": "r²SCAN+rVV10", "starting_structure": "a calculated one from the Alexandria database"}, "values": {"filled_shells": {"Ag 4d": {"electrons_per_atom": 9.8, "centre_eV": -2.75, "lower_mark_eV": -4.2, "upper_mark_eV": -1.3}, "Os 5d": {"electrons_per_atom": 6.0, "centre_eV": -4.03, "lower_mark_eV": -6.1, "upper_mark_eV": -0.9}, "Br 4p": {"electrons_per_atom": 5.5, "centre_eV": -2.56, "lower_mark_eV": -4.6, "upper_mark_eV": -0.7}, "Cl 3p": {"electrons_per_atom": 5.3, "centre_eV": -3.67, "lower_mark_eV": -5.9, "upper_mark_eV": -1.4}}, "shares_within_0.3_eV_of_the_valence_band_top_percent": {"Ag 4d": 33, "Br 4p": 31, "Cl 3p": 24, "Os 5d": 10, "the rest": 3}, "shares_within_0.3_eV_of_the_conduction_band_bottom_percent": {"Os 5d": 48, "Cl 3p": 28, "Br 4p": 11, "Ag 4d": 10, "the rest": 3}, "shares_of_the_highest_filled_state_percent": {"Ag 4d": 34, "Br 4p": 28, "Cl 3p": 24, "Os 5d": 9, "the rest": 4}, "shares_of_the_lowest_empty_state_percent": {"Os 5d": 46, "Cl 3p": 24, "Ag 4d": 13, "Br 4p": 12, "the rest": 5}}, "ground_state": {"method": "r²SCAN+rVV10", "program": "our DFT code", "energy_above_hull_meV_per_atom": 6, "magnetic_order": "antiferromagnetic"}, "run_times": {"this_property": ["Our DFT code, r²SCAN+rVV10 single point with density of states (24 atoms, 6×6×6 k-mesh, 9×9×9 k-mesh for the density of states, spin-polarised): 14 min on 16 vCPUs (Intel Xeon)."]}}